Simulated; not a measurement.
{"fragment": "C2H2", "formula": "C2H2", "covered_by": "Si*, 15 in the cell, or 13.0 a nm²", "face": "NiSi(111)", "about": "Part of a network of reactions for the thermal atomic layer deposition of NiSi on itself. The slab was cut from the crystal at rev-vdW-DF2's lattice (a = 5.156, b = 3.364, c = 5.600 Å), and is 8.2 Å thick, with its lowest 57% of atoms held and Ni and Si outermost. In rev-vdW-DF2 it had the lowest surface energy, by only 1 to 3%, of 39 endings of 9 low-index faces that aren't polar, each in its smallest cell, at chemical potentials midway between those of the film's equilibria with its two neighbouring solids. In rev-vdW-DF2's tests of this slab with Cl, CO and an adatom, a finer k-mesh than the energies' moved an energy of adsorption by up to 0.01 eV (0.8%), a wider cell (where the site was the same) by 0.009 eV (0.7%), and more held layers by 0.03 eV (2.3%), where the percentages are of those energies' mean size.", "method": "Plane-wave PAW DFT in our DFT code. rev-vdW-DF2 made the structures and vibrations, from starts that learned potentials proposed, and r²SCAN+rVV10, optB88-vdW and RPBE are single points on those structures. optB88-vdW is close kin to rev-vdW-DF2, so their agreement shows little. RPBE has no dispersion, so it binds large fragments too weakly, to the slab and to each other. A star marks what is adsorbed. Energies are electronic, with no zero-point energy unless they say so. PET-MAD ran with D3 dispersion. The slab is Ni42Si48, with its lowest 51 atoms held, in a cell of 1.16 nm² by 25 Å, with a dipole correction. Its k-mesh is 2×2 shifted for structures and 3×3 shifted for energies, which are extrapolated from a Gaussian smearing of 0.2 eV. Each energy had a search for lower electronic states. rev-vdW-DF2's also tested for a magnet, and the other methods have spin only where it found one. In a bond or a structure the slab's atoms are marked (s) and the layer's (l), and z is from the slab's highest atom under the layer alone. Atoms count as bonded within 1.22 times the sum of their covalent radii plus 0.1 Å, and hollows of different stacking aren't told apart. Wavenumbers are with the slab held still, so by the reduced mass the stretch of a bond to one of its atoms is too low, by up to about half where that atom is much the lighter. The layer is held still too, so the stretch of a heavy atom's bond to one of its light atoms can be several times too low. The layer serves as the surface. Its atoms stay near their places in the lowest arrangement found in which all touch the slab, and none of the slab's moves by over about 1.8 Å. Each energy is taken against that layer alone. Whatever the equation names is added to the whole layer. Whether such a layer would form, or last at a process's temperature, isn't tested here.", "the_layer_alone_in_rev-vdW-DF2": {"copies_by_their_bonds": {"Si to 2 Si": 6, "Si to 2 Ni and 1 Si": 3, "Si to 1 Ni and 2 Si": 3, "Si to 1 Ni and 1 Si": 3}, "contacts_of_bonding_length_between_copies": {"Si–Si": 21}}, "known_errors": ["Against 9 binding energies of H, O and small molecules on Ru, Rh and Ir, derived from measurements, the mean absolute error was 0.33 eV (29% of the mean size) in rev-vdW-DF2, 0.49 (43%) in r²SCAN+rVV10, 0.33 (29%) in optB88-vdW and 0.29 (25%) in RPBE. In rev-vdW-DF2, all of them were too strong. RPBE's error is mostly that of NH₃ and two alkanes, which it binds too weakly or not at all. In rev-vdW-DF2, 7 differences between them of over 0.2 eV (0.61 on average) were 25% off, and 100% had the right sign. So rev-vdW-DF2 missed our pass mark (0.2 eV and 25%, with differences under 50% off and 85% right in sign). Trends between faces are barely tested. No measured case had a halogen, a precursor or a large ligand, or was on Mo or a compound.", "That check is of clean faces. Among spectators only two values were checked, water's binding among O on Ru and CO's barrier to burning among O on Rh (with 0.44 of a layer, against the measured 0.5), and the mean absolute error was 0.18 eV (20% of the mean size) in rev-vdW-DF2, 0.33 (37%) in r²SCAN+rVV10, 0.18 (21%) in optB88-vdW and 0.27 (30%) in RPBE. These are too few for a pass.", "A lower arrangement may exist. A fragment that is no step's reactant has seldom had such a start.", "Of 161 random states and tops on covered faces, a search twice as long from another seed found one lower by over 0.1 eV for 29 (18%), by 1.12 eV at most, and only a higher one for 25. It found one for 1 of the 2 that had none.", "In 14 random cases with no spin in the narrower cells, VASP's r²SCAN+rVV10 gave the saddles' heights over their two ends within 0.008 eV of this program's on average (1.0% of their mean size), and 0.04 eV at worst."], "search": "The learned potential PET-MAD relaxed 40 starts, and then 16 changes to the lowest. Another learned potential relaxed the lowest again, with more starts. DFT relaxed 3 of the proposed structures.", "reaction": "C2H2(g) → C2H2*", "its_energy_eV": {"covered": {"rev-vdW-DF2": -2.58, "r²SCAN+rVV10": -2.83, "optB88-vdW": -2.52, "RPBE": -1.74, "range": "1.09 eV, 45% of their mean size (0.31 eV without RPBE)", "signs": "agree"}, "clean": {"rev-vdW-DF2": -2.81, "r²SCAN+rVV10": -3.17, "optB88-vdW": -2.72, "RPBE": -2.24}}, "rise_from_the_clean_face_eV": {"rev-vdW-DF2": 0.23, "r²SCAN+rVV10": 0.35, "optB88-vdW": 0.2, "RPBE": 0.5, "range": "0.30 eV, 94% of their mean size (0.15 eV without RPBE)", "signs": "agree"}, "in_rev-vdW-DF2": {"bonded": "C to 2 Si (×2)", "bonded_on_the_clean_face": "C to 1 Ni and 1 Si (×2)", "bonds_to_the_slab_Å": {"C1–Si(l)": [1.88], "C1–Si(s)": [1.93], "C3–Si(l)": [1.91, 1.92]}, "own_bonds_Å": {"C1–H2": 1.11, "C1–C3": 1.54, "C3–H4": 1.1}, "bader_charge_e": -2.5, "bader_charges_e": {"C1": -1.3, "H2": 0.02, "C3": -1.26, "H4": 0.04}, "work_function_eV": {"the_layer_alone": 4.43, "with_it": 4.22}, "wavenumbers_cm-1": "382 468 542 589 646 873 893 963 1070 1177 2828 2965", "structure_Å": "C1 0.00 0.00 1.81; H2 -0.08 1.09 1.99; C3 1.28 -0.54 2.47; H4 1.32 -0.46 3.56; Si(s) 0.19 -0.16 -0.11; Si(l) -1.78 -0.59 1.99; Si(l) 1.76 -2.25 1.77; Si(l) 2.61 0.52 1.57"}, "run_times": ["a search for a fragment's layers with the learned potential PET-MAD (111 atoms): 1,681 s on 16 vCPUs (AMD EPYC).", "anneals by molecular dynamics, and relaxations with a learned potential, and not DFT (105 atoms): 44 s on one shared H100.", "relaxations with a learned potential, and not DFT, 2 runs (105 to 109 atoms): 4 to 15 s each on one shared H100.", "rev-vdW-DF2 relaxation of a slab in our DFT code, 7 runs (105 to 109 atoms): 53 to 364 s each on 16 vCPUs (AMD EPYC, Intel Xeon).", "rev-vdW-DF2 single point on a slab in our DFT code, with a search for lower electronic states, 3 runs (105 to 109 atoms): 82 to 893 s each on 16 vCPUs (AMD EPYC, Intel Xeon).", "a search for a fragment's poses with the learned potential PET-MAD (109 atoms): 286 s on 16 vCPUs (Intel Xeon).", "r²SCAN+rVV10 single point on a slab in our DFT code, with a search for lower electronic states, 2 runs (105 to 109 atoms): 137 to 190 s each on 16 vCPUs (AMD EPYC).", "optB88-vdW single point on a slab in our DFT code, with a search for lower electronic states, 2 runs (105 to 109 atoms): 40 to 63 s each on 16 vCPUs (AMD EPYC).", "RPBE single point on a slab in our DFT code, with a search for lower electronic states, 2 runs (105 to 109 atoms): 33 to 87 s each on 16 vCPUs (AMD EPYC).", "rev-vdW-DF2 force constants of an adsorbate by finite differences in our DFT code (109 atoms): 445 s on 16 vCPUs (AMD EPYC)."]}